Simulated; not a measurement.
{"formula": "Cs2CeSnSe4", "space_group": "P2/m", "property": "relaxed structure and formation energy", "method": {"name": "r²SCAN+rVV10", "program": "dft", "known_error": "On compounds with a large volume per atom in our tests, it missed measured formation enthalpies by 0.06 eV per atom and volumes by 1.7% on average. Its competing phases and elements may have used any of our builds. Put on one zero, their energies agreed within 0.13 meV per atom in nine of ten, but about one magnetic run in fifty ended in another state."}, "notes": ["A learned potential took the relaxation's first steps, and DFT finished it. No distortion of lower symmetry was looked for, except any that an order of spins or orbitals brings, so the crystal may be unstable against one.", "The values with spin–orbit coupling rest on a further run, with no atom moved. All the others leave it out.", "The hull is built from a list of measured and predicted phases of these elements, in the same method. Most of those were relaxed by a learned potential and then loosely by DFT, which in a few left the potential's cell as it was.", "A label such as Cs1 counts that element's sites, in the structure's order.", "The formation energy is relative to bcc Cs, fcc Ce, grey Sn and trigonal Se.", "Our list of phases has no other structure of this formula, so none was compared.", "r²SCAN leaves the 4f electron of trivalent Ce at the Fermi level, which can make an insulator a metal. A partly filled 4f shell has several states in r²SCAN, and a calculation can end in one that is up to 0.1 eV per atom above the lowest.", "Its two gaps alone don't show whether spin–orbit coupling has inverted the bands.", "With spin–orbit coupling a gap in r²SCAN+rVV10 is usually too narrow, unless the bands are inverted, so it needn't be nearer the real one than the gap without."], "caution": "Some of these results are doubtful; see the notes after them.", "values": {"formation_energy_eV_per_atom": -1.42, "energy_above_hull_meV_per_atom": 72, "cohesive_energy_eV_per_atom": 3.94, "band_gap_eV": 0.26, "gap_is_direct": false, "least_direct_gap_eV": 0.28, "density_g_per_cm3": 5.2, "volume_Å3_per_atom": 33.58, "magnetic_order": "none", "formation_energy_with_spin_orbit_eV_per_atom": -1.421, "band_gap_with_spin_orbit_eV": 0.14, "least_direct_gap_with_spin_orbit_eV": 0.17, "dimensions_of_bonding": 3, "is_polar": false, "nearest_neighbours_Å": {"Ce–Se": 2.84, "Sn–Se": 2.99, "Cs–Se": 3.54}, "neighbours": {"Cs1": "6 Se (2 at 3.54 and 4 at 3.56 Å)", "Cs2": "6 Se (4 at 3.63 and 2 at 3.66 Å) [CsSe₆ octahedron, angles 73 to 107°]", "Ce": "6 Se (2 at 2.84 and 4 at 2.91 Å) [CeSe₆ octahedron, angles 84 to 96°]", "Sn": "6 Se (2 at 2.99 and 4 at 3.00 Å) [SnSe₆ octahedron, angles 82 to 98°]", "Se1": "2 Ce at 2.91 Å, 1 Sn at 2.99 Å and 3 Cs (1 at 3.54 and 2 at 3.63 Å)", "Se2": "1 Ce at 2.84 Å, 2 Sn at 3.00 Å and 3 Cs (2 at 3.56 and 1 at 3.66 Å)"}, "lowest_mixture_of_other_formulas": [{"formula": "CsCeSe2", "space_group": "R-3m", "share_of_atoms": 0.5, "formation_energy_eV_per_atom": -2.023, "structure_is_by_analogy": true}, {"formula": "CsSnSe2", "space_group": "Pnma", "share_of_atoms": 0.5, "formation_energy_eV_per_atom": -0.961, "structure_is_from": "Alexandria"}], "energy_above_that_mixture_meV_per_atom": 72}, "structure": {"cell": {"a": 7.569, "b": 4.33, "c": 8.55, "beta": 106.51}, "sites": [["Cs", "1a", 0, 0, 0], ["Cs", "1e", 0.5, 0.5, 0], ["Ce", "1f", 0, 0.5, 0.5], ["Sn", "1g", 0.5, 0, 0.5], ["Se", "2m", 0.2203, 0, 0.6859], ["Se", "2n", 0.2558, 0.5, 0.3132]], "relaxed_in": "r²SCAN+rVV10", "before_relaxation": {"source": "a calculated one from the Alexandria database", "space_group": "P2/m", "cell": {"a": 7.686, "b": 4.409, "c": 8.616, "beta": 106.74}, "sites": [["Cs", "1a", 0, 0, 0], ["Cs", "1e", 0.5, 0.5, 0], ["Ce", "1f", 0, 0.5, 0.5], ["Sn", "1g", 0.5, 0, 0.5], ["Se", "2m", 0.2172, 0, 0.6842], ["Se", "2n", 0.2535, 0.5, 0.3145]]}}, "notes_on_the_results": {"notes": ["With a gap as narrow as this crystal's, r²SCAN+rVV10 can put the wrong valley lowest, as it does in Ge.", "Through its 6 Se, Ce shares edges with 2 Ce and 4 Sn. Through its 6 Se, Sn shares edges with 4 Ce and 2 Sn. That count leaves out Cs.", "No lower state came from starting with parallel or opposed spins.", "The band gap is indirect, from the zone-boundary point k = (0.5, 0, 0) to the zone-boundary point k = (0, 0.5, 0.5). The least direct gap lies at the zone-boundary point k = (0, 0.5, 0.5). Here k is in the reciprocal axes of the conventional cell.", "In r²SCAN+rVV10, a gap as narrow as this crystal's is often half the real one, or less.", "Its Ce comes out tetravalent, with no moment, which is doubtful in a compound without N, O, F or Cl: in our tests Ce was trivalent in all 30 such compounds that had a gap and a measured structure, though most of their formulas ask for that. So the real crystal, if it exists, may have moments on Ce, and then a narrower gap or none, whatever the method's usual error."]}, "run_times": {"relaxation_and_ground_state": ["The learned potential PET-MAD, first guess at the structure, which DFT may not use (8 atoms): 17 s on 4 vCPUs (AMD EPYC).", "r²SCAN+rVV10 single point, 11 runs (8 atoms): from 6 s (50 k-points, light settings) to 14 s (144 k-points) on 4 vCPUs (AMD EPYC), summing to 95 s.", "r²SCAN+rVV10 single point, 8 runs: from 8 s (16 atoms, 24 k-points, spin-polarised, light settings) to 13 s (8 atoms, 192 k-points) on 16 vCPUs (Intel Xeon), summing to 86 s.", "r²SCAN+rVV10 relaxation (8 atoms, 72 k-points, 5 steps): 11 s on 16 vCPUs (Intel Xeon).", "r²SCAN+rVV10 single point with band energies, 2 runs (8 atoms, 96 k-points): 9 s (bands at 60 k-points) and 16 s (bands at 159 k-points) on 16 vCPUs (Intel Xeon).", "r²SCAN+rVV10+SOC single point with band energies, 2 runs (8 atoms, 48 k-points): 13 s (with a search for the band edges over many further k-points) and 15 s (bands at 12 k-points) on 16 vCPUs (Intel Xeon).", "Together these used 47 vCPU-minutes."]}}